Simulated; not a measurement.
{"formula": "Hf4Nb2Al3C3", "space_group": "C2/c", "property": "Bader charges", "method": {"name": "r²SCAN, with Bader's analysis of the density", "program": "our DFT code", "known_error": "In our tests on over 100 crystals, our DFT code's and VASP's mean charges of an element differed by 0.01 e in the median, and by about 0.3 e at most, in perchlorates, where our DFT code's match a calculation with all the electrons."}, "notes": ["A Bader charge is not an oxidation state: in a salt it's usually smaller, and in an alloy it also counts how the atoms share the space.", "Our own script averages the atoms' charges, and gives any maximum of the density on a bond between two like atoms of a non-metal or metalloid to those atoms.", "Electrons between the atoms, as in an electride, count as an atom's unless the density has a maximum there.", "The values leave out spin–orbit coupling."], "structure": {"cell": {"a": 9.627, "b": 5.561, "c": 14.499, "beta": 102.78}, "sites": [["Hf", "8f", 0.1139, 0.0809, 0.0915], ["Hf", "8f", 0.2183, 0.0845, 0.4085], ["Nb", "8f", 0.0569, 0.4158, 0.9175], ["Al", "4e", 0, 0.8875, 0.25], ["Al", "8f", 0.152, 0.4312, 0.2493], ["C", "4c", 0.25, 0.25, 0], ["C", "8f", 0.0829, 0.251, 0.5]], "relaxed_in": "r²SCAN", "starting_structure": "a calculated one from the Open Quantum Materials Database"}, "values": {"mean_charges_e": {"Hf": 1.56, "Nb": 1.1, "Al": -0.72, "C": -2.09}, "mean_basin_volumes_Å3": {"Hf": 14.0, "Nb": 14.9, "Al": 21.8, "C": 12.7}}, "ground_state": {"method": "r²SCAN", "program": "our DFT code", "energy_above_hull_meV_per_atom": 44, "magnetic_order": "none"}, "run_times": {"this_property": ["Our DFT code, r²SCAN single point with Bader charges (24 atoms, 243 k-points): 37 s on 16 vCPUs (Intel Xeon)."]}}